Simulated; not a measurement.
{"formula": "C14H10N2OS", "space_group": "Pc", "property": "Bader charges", "method": {"name": "r²SCAN+rVV10, with Bader's analysis of the density", "program": "our DFT code", "known_error": "In our tests on over 100 crystals, our DFT code's and VASP's mean charges of an element differed by 0.01 e in the median, and by about 0.3 e at most, in perchlorates, where our DFT code's match a calculation with all the electrons."}, "notes": ["Sites are numbered by element in the order of the structure's list, and are given only where an element's atoms differ by 0.05 e or more.", "A Bader charge is not an oxidation state: in a salt it's usually smaller, and in an alloy it also counts how the atoms share the space.", "Our own script averages the atoms' charges, and gives any maximum of the density on a bond between two like atoms of a non-metal or metalloid to those atoms.", "The remaining notes are on the crystal's structure and ground state.", "In a crystal of molecules, the gap in r²SCAN+rVV10 was typically 35 to 45% narrower than by G₀W₀ in our tests."], "values": {"mean_charges_e": {"C": 0.17, "H": 0.13, "O": -1.22, "N": -1.31, "S": 0.23}, "charges_of_unlike_sites_e": {"C1": -0.04, "C2": -0.03, "C3": -0.03, "C4": -0.04, "C5": -0.03, "C6": -0.01, "C7": 0.49, "C8": -0.23, "C9": 1.07, "C10": 0.63, "C11": 0.61, "C12": 0.0, "C13": -0.01, "C14": -0.05, "H1": 0.08, "H2": 0.05, "H3": 0.05, "H4": 0.06, "H5": 0.07, "H6": 0.08, "H7": 0.63, "H8": 0.13, "H9": 0.06, "H10": 0.07, "N1": -1.26, "N2": -1.35}, "mean_basin_volumes_Å3": {"C": 10.2, "H": 6.2, "O": 17.2, "N": 15.8, "S": 24.9}}, "structure": {"cell": {"a": 8.489, "b": 6.151, "c": 11.866, "beta": 114.44}, "sites": [["C", "2a", 0, -0.0038, 0], ["C", "2a", 0.0075, 0.0512, 0.8878], ["C", "2a", 0.2412, 0.4816, 0.7035], ["C", "2a", 0.2674, 0.4915, 0.5945], ["C", "2a", 0.3097, 0.3134, 0.7872], ["C", "2a", 0.3625, 0.3329, 0.5667], ["C", "2a", 0.4043, 0.1507, 0.7609], ["C", "2a", 0.4295, 0.1621, 0.6501], ["C", "2a", 0.5608, 0.1456, 0.2876], ["C", "2a", 0.7347, 0.4486, 0.304], ["C", "2a", 0.8237, 0.3097, 0.9869], ["C", "2a", 0.8261, 0.3649, 0.8713], ["C", "2a", 0.9099, 0.1237, 0.0494], ["C", "2a", 0.9199, 0.2327, 0.8239], ["H", "2a", 0.0652, 0.1488, 0.549], ["H", "2a", 0.0824, 0.0482, 0.3523], ["H", "2a", 0.1677, 0.3906, 0.2226], ["H", "2a", 0.2128, 0.3739, 0.0315], ["H", "2a", 0.2924, 0.304, 0.8725], ["H", "2a", 0.3832, 0.3393, 0.4825], ["H", "2a", 0.684, 0.4441, 0.4753], ["H", "2a", 0.7397, 0.4144, 0.2152], ["H", "2a", 0.9029, 0.0813, 0.1358], ["H", "2a", 0.9219, 0.2781, 0.7361], ["O", "2a", 0.7402, 0.4333, 0.0366], ["N", "2a", 0.4788, 0.0238, 0.3356], ["N", "2a", 0.6484, 0.326, 0.3479], ["S", "2a", 0.5492, 0.0591, 0.1412]], "relaxed_in": "r²SCAN+rVV10", "starting_structure": "a measured one from the Crystallography Open Database"}, "ground_state": {"method": "r²SCAN+rVV10", "program": "our DFT code", "energy_above_hull_meV_per_atom": 222, "magnetic_order": "none"}, "run_times": {"this_property": ["Our DFT code, r²SCAN+rVV10 single point with Bader charges (56 atoms, 72 k-points): 30 s on 16 vCPUs (AMD EPYC)."]}}